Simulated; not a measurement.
{"formula": "SrEuHf2O6", "space_group": "Cmmm", "property": "relaxed structure and formation energy", "method": {"name": "r²SCAN", "program": "dft", "known_error": "On oxides and halides in our tests, it missed measured formation enthalpies by 0.07 eV per atom and volumes by 1% on average. Its competing phases and elements may have used any of our builds. Put on one zero, their energies agreed within 0.13 meV per atom in nine of ten, but about one magnetic run in fifty ended in another state."}, "notes": ["A learned potential took the relaxation's first steps, and DFT finished it. No distortion of lower symmetry was looked for, except any that an order of spins or orbitals brings, so the crystal may be unstable against one.", "The values with spin–orbit coupling rest on a further run, with no atom moved and the spins started along c. All the others leave it out.", "The hull is built from a list of measured and predicted phases of these elements, in the same method. Most of those were relaxed by a learned potential and then loosely by DFT, which in a few left the potential's cell as it was.", "In our tests the cohesive energies of 22 transition metals missed by 0.4 eV per atom on average, and a compound carries its elements' errors in proportion.", "A label such as O1 counts that element's sites, in the structure's order.", "Our list of phases has no other structure of this formula, so none was compared.", "r²SCAN can make the volume of a compound of divalent Eu 5% too small.", "Its gap is called direct or indirect in the zone of the magnetic cell, which is twice as large as the crystal's primitive cell and folds its bands. r²SCAN puts europium's filled 4f states too high, so the real gap may be much wider than r²SCAN's.", "Its two gaps alone don't show whether spin–orbit coupling has inverted the bands.", "With spin–orbit coupling a gap in r²SCAN is usually too narrow, unless the bands are inverted, so it needn't be nearer the real one than the gap without.", "r²SCAN can choose the wrong magnetic order, or give one to a crystal that really has none."], "caution": "Some of these results are doubtful; see the notes after them.", "structure": {"cell": {"a": 8.11, "b": 8.123, "c": 4.153}, "sites": [["Sr", "2a", 0, 0, 0], ["Eu", "2b", 0.5, 0, 0], ["Hf", "4f", 0.25, 0.25, 0.5], ["O", "4e", 0.25, 0.25, 0], ["O", "4h", 0.3034, 0, 0.5], ["O", "4j", 0, 0.1968, 0.5]], "relaxed_in": "r²SCAN", "before_relaxation": {"source": "a calculated one, made by putting other elements into a structure from the Materials Project or the Crystallography Open Database and relaxing it with the learned potential PET-OMat", "space_group": "Cmmm", "cell": {"a": 8.14, "b": 8.166, "c": 4.169}, "sites": [["Sr", "2a", 0, 0, 0], ["Eu", "2b", 0.5, 0, 0], ["Hf", "4f", 0.25, 0.25, 0.5], ["O", "4e", 0.25, 0.25, 0], ["O", "4h", 0.3044, 0, 0.5], ["O", "4j", 0, 0.1968, 0.5]]}}, "values": {"formation_energy_eV_per_atom": -3.612, "energy_above_hull_meV_per_atom": 22, "cohesive_energy_eV_per_atom": 6.99, "band_gap_eV": 0.31, "gap_is_direct": true, "least_direct_gap_eV": 0.31, "density_g_per_cm3": 8.41, "volume_Å3_per_atom": 13.68, "magnetic_order": "antiferromagnetic", "kind_of_order_is_decided_in_this_method": false, "net_moment_μB_per_formula_unit": 0.0, "formation_energy_with_spin_orbit_eV_per_atom": -3.609, "band_gap_with_spin_orbit_eV": 0.11, "dimensions_of_bonding": 3, "is_polar": false, "nearest_neighbours_Å": {"Hf–O": 2.07, "Eu–O": 2.62, "Sr–O": 2.62}, "neighbours": {"Sr": "12 O (4 at 2.62, 4 at 2.87 and 4 at 3.22 Å) [distorted SrO₁₂ cuboctahedron]", "Eu": "12 O (4 at 2.62, 4 at 2.87 and 4 at 3.22 Å) [distorted EuO₁₂ cuboctahedron]", "Hf": "6 O (2 at 2.07 and 4 at 2.08 Å) [HfO₆ octahedron]", "O1": "2 Hf at 2.08 Å (180° apart), 2 Sr at 2.87 Å and 2 Eu at 2.87 Å", "O2": "2 Hf at 2.08 Å (156° apart), 2 Eu at 2.62 Å and 2 Sr at 3.22 Å", "O3": "2 Hf at 2.07 Å (156° apart), 2 Sr at 2.62 Å and 2 Eu at 3.22 Å"}, "shortest_distances_of_other_pairs_Å": {"Sr–Hf": 3.54, "Eu–Hf": 3.54}, "lowest_mixture_of_other_formulas": [{"formula": "EuHfO3", "space_group": "Pnma", "share_of_atoms": 0.5, "formation_energy_eV_per_atom": -3.617, "structure_is_by_analogy": true}, {"formula": "SrHfO3", "space_group": "Pnma", "share_of_atoms": 0.5, "formation_energy_eV_per_atom": -3.652, "structure_is_from": "the Materials Project"}], "energy_above_that_mixture_meV_per_atom": 22}, "notes_on_the_results": {"notes": ["Through its 12 O, Sr shares faces with 2 Sr, 4 Eu and 8 Hf, and corners with 4 Sr and 8 Eu. Through its 12 O, Eu shares faces with 4 Sr, 2 Eu and 8 Hf, and corners with 8 Sr and 4 Eu. Through its 6 O, Hf shares faces with 4 Sr and 4 Eu, and corners with 6 Hf (Hf–O–Hf 156 to 180°).", "The formation energy is relative to fcc Sr (ferromagnetic in r²SCAN, unlike the real metal; the moments lower that metal by about 8 meV per Sr atom), distorted bcc Eu (antiferromagnetic in r²SCAN), hcp Hf and O₂ molecules.", "The magnetic order is undecided, since the lowest states are too close to rank with confidence.", "The gap depends on the order: in r²SCAN and on the same k-points, another state, with a net moment of 7.0 μB per formula unit, has a gap that is 0.12 eV narrower."]}, "run_times": {"relaxation_and_ground_state": ["r²SCAN single point, 7 runs (spin-polarised): from 9 s (10 atoms, 128 k-points, light settings) to 25 s (20 atoms, 64 k-points, light settings) on 4 vCPUs (Intel Xeon), summing to 2.1 min.", "r²SCAN single point, 3 runs (20 atoms, spin-polarised): from 12 s (64 k-points, light settings) to 29 s (150 k-points) on 16 vCPUs (Intel Xeon), summing to 57 s.", "r²SCAN relaxation (10 atoms, 128 k-points, spin-polarised, 5 steps): 13 s on 16 vCPUs (Intel Xeon).", "r²SCAN single point with band energies, 3 runs (20 atoms, spin-polarised): from 12 s (150 k-points, bands at 4 k-points) to 49 s (150 k-points, bands at 100 k-points) on 16 vCPUs, summing to 77 s.", "r²SCAN+SOC single point with band energies, 2 runs (20 atoms, 54 k-points): 36 s (with a search for the band edges over many further k-points) and 72 s (bands at 9 k-points) on 16 vCPUs (Intel Xeon).", "Together these used 76 vCPU-minutes."]}}